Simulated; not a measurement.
{"layers_of": "CH3", "formula": "CH3", "series": "Only the coverage changes.", "face": "θ-CuAl₂(001)", "about": "Part of a network of reactions for the thermal atomic layer deposition of CuAl2 on itself. The slab was cut from the crystal at rev-vdW-DF2's lattice (a = 6.044, c = 4.870 Å), and is 7.1 Å thick, with its lowest 55% of atoms held and Al outermost. In rev-vdW-DF2 it had the lowest surface energy of 29 endings of 9 low-index faces that aren't polar, each in its smallest cell, at chemical potentials midway between those of the film's equilibria with its two neighbouring solids. In rev-vdW-DF2's tests of this slab with Cl, CO and an adatom, a finer k-mesh than the energies' moved an energy of adsorption by up to 0.07 eV (5.8%), a wider cell (where the site was the same) by 0.02 eV (1.8%), and more held layers by 0.10 eV (8.0%), where the percentages are of those energies' mean size. The film is taken to be this form of the crystal, though it may grow in another, or be amorphous.", "method": "Plane-wave PAW DFT in our DFT code. rev-vdW-DF2 made the structures and vibrations, from starts that learned potentials proposed, and r²SCAN+rVV10, optB88-vdW and RPBE are single points on those structures. optB88-vdW is close kin to rev-vdW-DF2, so their agreement shows little. RPBE has no dispersion, so it binds large fragments too weakly, to the slab and to each other. A star marks what is adsorbed. Energies are electronic, with no zero-point energy unless they say so. PET-MAD ran with D3 dispersion. The slab is Al64Cu24, with its lowest 48 atoms held, in a cell of 1.46 nm² by 22.5 Å, with a dipole correction. Its k-mesh is 3×3 for structures and 3×3 for energies, which are extrapolated from a Gaussian smearing of 0.2 eV. Each energy had a search for lower electronic states. rev-vdW-DF2's also tested for a magnet, and the other methods have spin only where it found one. Each layer is the lowest that was found with every copy whole and touching the slab, and with no atom of the slab over about 1.8 Å from its site. It has to repeat with the cell, so an order that doesn't fit is missed. Copies may not come within bonding distance, of about 1.25 single bonds, except by metal, Si or B atoms, or as bare P. Nothing here tests a layer against breaking up, or against a compound of the film.", "known_errors": ["Against 9 binding energies of H, O and small molecules on Ru, Rh and Ir, derived from measurements, the mean absolute error was 0.33 eV (29% of the mean size) in rev-vdW-DF2, 0.49 (43%) in r²SCAN+rVV10, 0.33 (29%) in optB88-vdW and 0.29 (25%) in RPBE. In rev-vdW-DF2, all of them were too strong. RPBE's error is mostly that of NH₃ and two alkanes, which it binds too weakly or not at all. In rev-vdW-DF2, 7 differences between them of over 0.2 eV (0.61 on average) were 25% off, and 100% had the right sign. So rev-vdW-DF2 missed our pass mark (0.2 eV and 25%, with differences under 50% off and 85% right in sign). Trends between faces are barely tested. No measured case had a halogen, a precursor or a large ligand, or was on Mo or a compound.", "Against the 7 densest layers seen in vacuum on Ru and Rh, the mean absolute error was 0.10 of a layer (17% of the mean size) in rev-vdW-DF2, 0.14 (23%) in r²SCAN+rVV10, 0.10 (17%) in optB88-vdW and 0.08 (14%) in RPBE. Ours end where one more molecule binds by under 30 kT, partly at assumed temperatures, and Cl's and Br's were 56% and 31% too dense in rev-vdW-DF2, though slow sticking may limit the measured ones. Against 2 measured falls of binding with coverage on Ru, the mean absolute error was 0.18 eV (41% of the mean size) in rev-vdW-DF2, 0.15 (34%) in r²SCAN+rVV10, 0.18 (40%) in optB88-vdW and 0.07 (16%) in RPBE. So rev-vdW-DF2 met our pass mark (20% in the layers, and 0.2 eV and 50% in the falls). No measured case was of a large ligand, or on Mo or a compound.", "For 42 random fragments and faces, a search twice as long from another seed differed by 0.010 eV a copy on average over 216 counts (4% of their mean change with coverage), and 0.24 at worst, where no atom of the slab had moved by over 0.8 Å. Where one had, it was 0.037 eV a copy on average over 69 counts (11% of their mean change with coverage), and 0.23 at worst.", "In 54 random cases with no spin in the narrower cells, VASP's r²SCAN+rVV10 gave the changes in a copy's mean energy with coverage within 0.011 eV of this program's on average (2.4% of their mean size), and 0.05 eV at worst."], "search": "At each count the learned potential PET-MAD began 64 to 96 relaxations, of ordered and random arrangements and of changes to the lowest. Another learned potential also ranked the lowest, with short anneals. DFT relaxed up to 4 of each count, and a lower one may exist.", "reaction": "CH3(g) → CH3*", "how_to_read": "A further copy's energy is the mean for those added since the row before. Structures have z from the clean slab's highest atom, and leave out H. Distances between copies leave out H. Only the last listed copy vibrates, with everything else still, and it needn't be a typical one.", "clean_face_in_rev-vdW-DF2": {"sides_Å": [[12.09, 0.0], [0.0, 12.09]], "repeats_of_its_smallest_cell": 4, "work_function_eV": 4.06, "highest_atoms_Å": "Al 0.95 2.08 -2.29; Al 0.95 8.12 -2.29; Al 6.99 2.08 -2.29; Al 6.99 8.12 -2.29; Al 2.08 5.10 -2.29; Al 2.08 11.14 -2.29; Al 8.12 5.10 -2.29; Al 8.12 11.14 -2.29; Al 3.97 0.94 -2.29; Al 3.97 6.99 -2.29; Al 10.01 0.95 -2.29; Al 10.01 6.99 -2.29; Al 5.10 3.97 -2.29; Al 5.10 10.01 -2.29; Al 11.14 3.97 -2.29; Al 11.14 10.01 -2.29; Cu 3.02 3.02 -0.98; Cu 3.02 9.07 -0.98; Cu 9.07 3.02 -0.98; Cu 9.07 9.07 -0.98; Cu 0.00 0.00 -0.98; Cu 0.00 6.04 -0.98; Cu 6.05 0.00 -0.98; Cu 6.04 6.05 -0.98; Al 3.95 5.12 0.00; Al 3.95 11.16 0.00; Al 9.99 5.12 0.00; Al 9.99 11.16 0.00; Al 5.12 2.09 0.00; Al 5.12 8.14 0.00; Al 11.16 2.09 0.00; Al 11.16 8.14 0.00; Al 0.93 3.95 0.00; Al 0.92 9.99 0.00; Al 6.97 3.95 0.00; Al 6.97 9.99 0.00; Al 2.10 0.93 0.00; Al 2.10 6.97 0.00; Al 8.14 0.93 0.00; Al 8.14 6.97 0.00"}, "layers": [{"copies": 1, "per_nm²": 0.7, "each_further_copy_eV": {"rev-vdW-DF2": -2.27, "r²SCAN+rVV10": -2.11, "optB88-vdW": -2.3, "RPBE": -1.95, "range": "0.35 eV, 16% of their mean size (0.19 eV without RPBE)", "signs": "agree"}, "in_rev-vdW-DF2": {"copies_by_their_bonds": {"C to 1 Al": 1}, "bonds_to_the_slab_Å": {"C–Al": "2.00"}, "mean_bader_charge_e": -0.72, "work_function_eV": 4.15, "largest_move_of_a_slab_atom_Å": 0.57, "the_last_copy's_wavenumbers_cm-1": "55 88 115 458 619 627 1150 1389 1395 2911 2989 3008", "structure_Å": "C 7.36 4.35 2.46"}}, {"copies": 4, "per_nm²": 2.7, "each_further_copy_eV": {"rev-vdW-DF2": -2.3, "r²SCAN+rVV10": -2.13, "optB88-vdW": -2.33, "RPBE": -1.97, "range": "0.36 eV, 16% of their mean size (0.20 eV without RPBE)", "signs": "agree"}, "mean_of_all_copies_eV": {"rev-vdW-DF2": -2.29, "r²SCAN+rVV10": -2.12, "optB88-vdW": -2.32, "RPBE": -1.96}, "in_rev-vdW-DF2": {"copies_by_their_bonds": {"C to 1 Al": 4}, "bonds_to_the_slab_Å": {"C–Al": "2.00"}, "to_the_nearest_other_copy_Å": "4.23", "mean_bader_charge_e": -0.71, "work_function_eV": 4.4, "largest_move_of_a_slab_atom_Å": 0.61, "the_last_copy's_wavenumbers_cm-1": "62 93 110 461 619 627 1154 1387 1394 2920 2993 3006", "structure_Å": "C 4.37 4.74 2.48; C 7.71 1.30 2.48; C 7.71 7.34 2.48; C 4.38 10.79 2.48"}}, {"copies": 6, "per_nm²": 4.1, "mean_of_all_copies_eV": {"rev-vdW-DF2": -2.28, "r²SCAN+rVV10": -2.14, "optB88-vdW": -2.31, "RPBE": -1.89}, "in_rev-vdW-DF2": {"copies_by_their_bonds": {"C to 1 Al": 6}, "bonds_to_the_slab_Å": {"C–Al": "1.98 to 2.01"}, "to_the_nearest_other_copy_Å": "3.35 to 3.49", "mean_bader_charge_e": -0.7, "work_function_eV": 4.43, "largest_move_of_a_slab_atom_Å": 0.83, "the_last_copy's_wavenumbers_cm-1": "108 163 190 475 615 629 1152 1391 1392 2937 3012 3033", "structure_Å": "C 4.27 4.77 2.42; C 10.54 8.00 2.47; C 7.76 1.56 2.41; C 10.34 4.51 2.45; C 7.40 10.19 2.45; C 2.04 7.26 2.33"}}, {"copies": 8, "per_nm²": 5.5, "mean_of_all_copies_eV": {"rev-vdW-DF2": -2.28, "r²SCAN+rVV10": -2.16, "optB88-vdW": -2.31, "RPBE": -1.89}, "in_rev-vdW-DF2": {"copies_by_their_bonds": {"C to 1 Al": 8}, "bonds_to_the_slab_Å": {"C–Al": "1.99 to 2.00"}, "to_the_nearest_other_copy_Å": "3.32 to 3.57", "mean_bader_charge_e": -0.7, "work_function_eV": 4.48, "largest_move_of_a_slab_atom_Å": 0.79, "the_last_copy's_wavenumbers_cm-1": "107 130 135 460 618 631 1157 1387 1391 2917 2993 3006", "structure_Å": "C 7.58 4.28 2.45; C 7.59 10.32 2.45; C 4.04 4.73 2.35; C 4.04 10.78 2.35; C 2.00 1.31 2.35; C 2.00 7.36 2.35; C 10.55 7.81 2.45; C 10.55 1.77 2.45"}}, {"copies": 10, "per_nm²": 6.8, "mean_of_all_copies_eV": {"rev-vdW-DF2": -2.24, "r²SCAN+rVV10": -2.11, "optB88-vdW": -2.28, "RPBE": -1.8}, "in_rev-vdW-DF2": {"copies_by_their_bonds": {"C to 1 Al": 10}, "bonds_to_the_slab_Å": {"C–Al": "1.98 to 2.01"}, "to_the_nearest_other_copy_Å": "3.24 to 3.43", "mean_bader_charge_e": -0.69, "work_function_eV": 4.59, "largest_move_of_a_slab_atom_Å": 0.84, "the_last_copy's_wavenumbers_cm-1": "135 186 253 472 615 632 1152 1388 1390 2937 3012 3037", "structure_Å": "C 2.01 7.47 2.36; C 7.21 4.70 2.46; C 2.25 1.27 2.20; C 10.68 4.77 2.45; C 7.45 1.27 2.45; C 10.92 1.35 2.46; C 4.04 10.66 2.36; C 10.60 8.18 2.44; C 7.53 9.95 2.45; C 3.79 4.78 2.20"}}, {"copies": 12, "per_nm²": 8.2, "mean_of_all_copies_eV": {"rev-vdW-DF2": -2.18, "r²SCAN+rVV10": -2.06, "optB88-vdW": -2.2, "RPBE": -1.68}, "in_rev-vdW-DF2": {"copies_by_their_bonds": {"C to 1 Al": 12}, "bonds_to_the_slab_Å": {"C–Al": "1.99 to 2.00"}, "to_the_nearest_other_copy_Å": "3.31 to 3.32", "mean_bader_charge_e": -0.68, "work_function_eV": 4.59, "largest_move_of_a_slab_atom_Å": 0.68, "the_last_copy's_wavenumbers_cm-1": "183 218 267 457 605 625 1147 1399 1402 2963 3037 3057", "structure_Å": "C 10.08 4.44 2.33; C 1.63 0.67 2.15; C 4.42 5.38 2.15; C 2.00 7.65 2.33; C 4.75 1.97 2.45; C 10.79 8.01 2.45; C 10.46 11.42 2.15; C 8.05 1.60 2.33; C 4.03 10.48 2.33; C 7.67 6.72 2.15; C 7.34 10.13 2.45; C 1.29 4.08 2.45"}}, {"copies": 13, "per_nm²": 8.9, "mean_of_all_copies_eV": {"rev-vdW-DF2": -2.11, "r²SCAN+rVV10": -1.99, "optB88-vdW": -2.13, "RPBE": -1.58}, "in_rev-vdW-DF2": {"copies_by_their_bonds": {"C to 1 Al": 13}, "bonds_to_the_slab_Å": {"C–Al": "1.97 to 2.01"}, "to_the_nearest_other_copy_Å": "3.14 to 3.32", "mean_bader_charge_e": -0.68, "work_function_eV": 4.63, "largest_move_of_a_slab_atom_Å": 0.95, "the_last_copy's_wavenumbers_cm-1": "223 260 379 456 612 644 1148 1409 1413 2971 3052 3055", "structure_Å": "C 10.75 11.23 2.30; C 7.97 6.52 1.90; C 10.26 4.38 2.39; C 7.42 10.45 2.44; C 1.44 4.25 2.41; C 1.33 1.11 2.36; C 3.53 11.01 1.91; C 5.07 8.13 2.05; C 8.24 1.71 2.29; C 4.53 4.88 2.41; C 5.04 1.63 2.45; C 1.79 7.58 2.43; C 10.67 8.06 2.45"}}, {"copies": 14, "per_nm²": 9.6, "mean_of_all_copies_eV": {"rev-vdW-DF2": -2.02, "r²SCAN+rVV10": -1.92, "optB88-vdW": -2.03, "RPBE": -1.46}, "in_rev-vdW-DF2": {"copies_by_their_bonds": {"C to 1 Al": 14}, "bonds_to_the_slab_Å": {"C–Al": "1.98 to 2.02"}, "to_the_nearest_other_copy_Å": "3.00 to 3.14", "mean_bader_charge_e": -0.68, "work_function_eV": 4.52, "largest_move_of_a_slab_atom_Å": 0.77, "the_last_copy's_wavenumbers_cm-1": "208 276 312 452 618 632 1156 1399 1409 2956 3044 3099", "structure_Å": "C 9.49 10.92 1.94; C 7.21 1.15 2.36; C 10.19 5.40 1.96; C 2.60 1.16 1.93; C 1.36 10.42 2.37; C 7.48 4.20 2.45; C 11.22 8.38 1.86; C 1.91 6.68 1.95; C 4.88 10.92 2.37; C 4.34 4.35 2.46; C 7.75 7.73 2.45; C 4.61 7.88 2.45; C 0.87 3.69 1.85; C 10.73 1.66 2.37"}}, {"copies": 16, "per_nm²": 10.9, "each_further_copy_eV": {"rev-vdW-DF2": -0.24, "r²SCAN+rVV10": -0.12, "optB88-vdW": -0.18, "RPBE": 0.73, "range": "0.97 eV, 306% of their mean size (0.12 eV without RPBE)", "signs": "differ, but only by RPBE's"}, "mean_of_all_copies_eV": {"rev-vdW-DF2": -1.79, "r²SCAN+rVV10": -1.7, "optB88-vdW": -1.8, "RPBE": -1.19}, "in_rev-vdW-DF2": {"copies_by_their_bonds": {"C to 1 Al": 16}, "bonds_to_the_slab_Å": {"C–Al": "1.98 to 2.01"}, "to_the_nearest_other_copy_Å": "2.95 to 3.01", "mean_bader_charge_e": -0.67, "work_function_eV": 4.63, "largest_move_of_a_slab_atom_Å": 0.77, "the_last_copy's_wavenumbers_cm-1": "298 333 440 464 597 647 1142 1417 1433 3016 3106 3208", "structure_Å": "C 1.61 9.92 2.23; C 1.61 3.88 2.23; C 4.76 7.87 2.40; C 4.36 4.94 2.24; C 10.36 4.85 2.40; C 10.36 10.89 2.40; C 4.36 10.99 2.23; C 10.75 1.92 2.24; C 7.86 6.39 1.75; C 4.76 1.83 2.40; C 1.42 0.86 2.22; C 7.26 9.41 1.75; C 7.26 3.37 1.76; C 7.86 0.35 1.75; C 10.75 7.96 2.24; C 1.42 6.90 2.22"}}], "denser_layers": "With 17 copies PET-MAD's relaxations left no such layer: one of the slab's atoms left its site (30 starts); two copies came within bonding distance (2 starts). DFT didn't try that count. So the last row is where the search ended, and a real layer may saturate before or after it.", "lower_structures": ["In rev-vdW-DF2, with 16 in the cell, a start in which one of the slab's atoms left its site ended 0.20 eV a cell lower, so that layer is at best metastable."], "whether_the_methods_agree_on_further_copies": {"margin_eV": 0.05, "on_each_member's_sign": {"agree": 2, "disagree": 1}, "on_each_pair's_order": {"agree": 2, "disagree": 0, "too_close_to_tell": 1}}, "doubts": ["Some of these results are doubtful; see the notes after them."], "notes_on_the_results": {"doubts": ["With 6, 10, 13 in the cell, atoms of the slab move by up to 0.9 Å, which the listed structures don't show. So those energies include a lifting of atoms or a rebuilding of the face, which wasn't searched for itself. They can lie several eV a cell above the lowest, so no further copy's energy is listed between such a row and the next."]}, "run_times": ["a search for a fragment's layers with the learned potential PET-MAD (168 atoms): 4,429 s on 16 vCPUs (AMD EPYC).", "anneals by molecular dynamics, and relaxations with a learned potential, and not DFT, 9 runs (92 to 152 atoms): 81 to 114 s each on one shared H100.", "relaxations with a learned potential, and not DFT, 9 runs (92 to 152 atoms): 1 to 2 s each on one shared H100.", "rev-vdW-DF2 relaxation of a slab in our DFT code, 37 runs (88 to 152 atoms): 45 to 493 s each on 16 vCPUs (AMD EPYC).", "rev-vdW-DF2 single point on a slab in our DFT code, with a search for lower electronic states, 11 runs (88 to 152 atoms): 23 to 258 s each on 16 vCPUs (AMD EPYC).", "r²SCAN+rVV10 single point on a slab in our DFT code, with a search for lower electronic states, 10 runs (88 to 152 atoms): 96 to 143 s each on 16 vCPUs (AMD EPYC).", "optB88-vdW single point on a slab in our DFT code, with a search for lower electronic states, 10 runs (88 to 152 atoms): 29 to 55 s each on 16 vCPUs (AMD EPYC).", "RPBE single point on a slab in our DFT code, with a search for lower electronic states, 10 runs (88 to 152 atoms): 25 to 124 s each on 16 vCPUs (AMD EPYC, Intel Xeon).", "rev-vdW-DF2 force constants of an adsorbate by finite differences in our DFT code, 9 runs (92 to 152 atoms): 406 to 832 s each on 16 vCPUs (AMD EPYC)."]}